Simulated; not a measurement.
{"property": "capture of carriers at a defect's level", "host": "α-Al₂O₃", "formula": "Al2O3", "space_group": "R-3c", "defect": "C on a site of O next to La on a site of Al", "symbol": "C_O–La_Al", "level": "(0/-1)", "method": "Every value is calculated by DFT, and not measured, in our plane-wave PAW DFT code. Each is under its method's name: the screened hybrid HSE06; DD-r²SCAN, which is r²SCAN with a share of 1/ε∞ = 0.322 of unscreened exact exchange; the middle-range hybrid HISS; or plain r²SCAN, whose gap is too narrow. The cell has 190 sites, on r²SCAN's lattice, with one mean-value k-point and smooth cutoffs centred on 510 eV (HSE06 and HISS) and 540 eV (DD-r²SCAN and r²SCAN). Each charge's start came from a search of many sites, shapes and spins in r²SCAN and HSE06, on an earlier build. HSE06 relaxed those starts. To find two states that a downhill path joins, one charge's structure is then given the other charge and relaxed. Each method relaxed both states at those spins, and followed each along the line through the minima, with closed shells kept unpolarised. Lower electronic states were searched for at both minima's structures, and not at the other points. The points take a looser SCF tolerance than the default, which moved a test's energy by under 0.2 meV. Where the carrier leaves its orbital on the defect, the difference of the two curves is extended as a straight line. Levels have Kumagai and Oba's correction (Phys. Rev. B 89, 195205), and count from that method's own band edges. The ions beyond the cell are added, as a second vibration that a point charge displaces, to the relaxation energies, Huang–Rhys factors, light, barriers and cross-sections. Cross-sections follow Alkauskas, Yan and Van de Walle (Phys. Rev. B 90, 075202), on each method's anharmonic curves. All take HSE06's electron–phonon coupling with the bands within 26 meV of the edge, uncorrected for the cell's charge, and a point charge's Sommerfeld factor at HSE06's harmonic mean mass. That analysis is by our own code. There is no spin–orbit coupling, dispersion term, vibrational entropy or narrowing of the gap by vibrations.", "lab_check": {"result": "This kind missed most of the marks that were set before it was compared with measurements. Only its levels passed. The figures are HSE06's, mostly for Si, Ge and GaN, and no gate oxide or silicon nitride was checked.", "levels": "Passed in HSE06 and DD-r²SCAN, and missed in the other two. 55 of 57 were found, and missed by 0.13 eV on average (10% of the gap), and by up to 0.67. DD-r²SCAN's missed by 0.13, HISS's by 0.18 and r²SCAN's by 0.28. Differences within a host missed by 0.14 eV, which is 90% of their mean size, though those over 0.2 eV had the right sign in 93% of pairs. The only three in oxides (Ga₂O₃ and ZnO) were all about 0.4 eV too shallow (34 to 71% of their depth). HSE06's gaps of GaN and AlN are 8% too narrow, and the other hybrids' 5 to 16% too wide. Oxides' gaps may be further off.", "relaxation_energies": "Missed. 20 were too large by 0.17 eV on average (53% of the measured mean), as an offset and not a factor, and the other hybrids' were larger still. In GaN about 0.07 eV of that comes from how the measured ones are defined. Changes within a host were good to 28%, and those over 0.1 eV had the right sign in 96% of pairs. Ten phonon energies were 37% too low, largely as they leave out the ions beyond the cell.", "light": "Missed. All 16 energies were too low, by 0.45 eV on average (17%; DD-r²SCAN's missed by 12% and HISS's by 11%) and by up to 1.3 in ZnO, though changes over 0.2 eV within a host all had the right sign. Ten widths in GaN were within 11% on average, but their order was unreliable.", "cross_sections": "Missed badly. 30 of 44 got a value. The 16 that release under three times their relaxation energy were off by a median factor of 10, and by up to 10⁵. The other 14 were off by a median factor of about 6,000, and by up to 10¹⁰ or more, nearly all too low, as were all 7 at attractive centres.", "barriers": "Missed. The cross-sections' own had a value for only 11, which missed by 0.02 eV on average, or as much as their size. Of the 16 classical barriers on the curves, 8 were under 0.1 eV, and the rest were 0.12 to 2.3 eV. So a high barrier or a small cross-section here doesn't show that the real capture is slow."}, "known_error": "A random sample, of 69 levels of 25 defects, was repeated in HSE06 in a cell about twice as large, at one k-point. In gaps over 2 eV the levels moved by 0.3% of the gap on average, the relaxation energies by 1.5% of their mean and the barriers by 5% of theirs. In narrower gaps those were 1.3%, 7% and 27%, the last mostly in a few cases. Cross-sections typically moved under twofold, but at worst by over 10⁵ (in Ge). By the later, fuller set of those repeats, about one in nine distances between the minima, and one in seven Huang–Rhys factors, moved by 10% or more. Searching 26 crossings in all coordinates changed their barriers by about 20% of their mean, and lowered 5 by over 0.1 eV. In a small cell, VASP's HSE06 repeated 172 sums of the two relaxation energies to 0.3% of their mean in the wider gaps, and to 0.5% in the narrower. In one more it ended in another electronic state, and was 55% higher. A barrier that rests on an extended curve is rough. Searching 61 defects again, with three times the random moves, found a lower state at 7 of their 183 stable charges (4%).", "definitions": "Q is the mass-weighted distance along the straight line from the higher charge's minimum (x = 0) to the lower's (x = 1). A charge's relaxation energy is its energy at the other's structure above its own minimum. Its phonon energy is from the cell's curvature along Q about that minimum, and its Huang–Rhys factor counts the phonons in its relaxation. A barrier on the curves is the least classical energy at which the two states meet, with the carrier at its band's edge. Tunnelling or a crossing off the line can make a real activation energy far lower, and a repulsive centre's field adds to it. Marcus's is (released − λ)²/4λ, for the mean relaxation energy λ, where the two are within twofold. A capture is inverted if it releases more than the final charge's relaxation energy. Light's energies are vertical ones, between the level and that band's edge. They're given where they lie in the gap and both charges keep the carrier on the defect, and don't show that it glows. A width is at half height, for a Gaussian. It takes one vibration along the line for all those in the cell, and so is narrower than they would give wherever soft and stiff ones both take part. A cross-section is for direct capture by many phonons alone, into one final structure, and is the coefficient over √(3kT/m), with the density-of-states mass. It leaves out capture through excited or hydrogen-like states, other vibrations, Auger capture and light, so a real one can be far larger. The carrier is taken to be in its band, though many oxides trap holes by themselves. A host's atom between the sites, with an empty site beside it, has sometimes just swung aside by about 1 Å, with its bonds whole. A small v is a vacancy.", "notes_with_values_in_HSE06_unless_they_name_another_method": ["Some of these results are doubtful; see the notes after them."], "band_gap_eV": {"HSE06": 8.11, "DD-r²SCAN": 10.15, "HISS": 9.45, "r²SCAN": 7.15}, "level_above_valence_band_eV": {"HSE06": 3.82, "DD-r²SCAN": 4.75, "HISS": 4.42, "r²SCAN": 3.01}, "distance_between_the_minima_u½Å": {"HSE06": 1.38, "DD-r²SCAN": 1.18, "HISS": 1.16, "r²SCAN": 1.38}, "longest_move_of_an_atom_Å": {"HSE06": 0.13, "DD-r²SCAN": 0.11, "HISS": 0.11, "r²SCAN": 0.12}, "part_of_each_relaxation_energy_from_ions_beyond_the_cell_eV": 0.39, "states": [{"charge": 0, "net_spin_μB": 0, "structure_in_HSE06": "One C lies on a 4-fold site of O, with 3 Al at 1.94 to 2.03 Å, 1 La at 2.37 Å and 1 O at 2.47 Å. Those two atoms are 2.37 Å apart.", "relaxation_energy_eV": {"HSE06": 1.04, "DD-r²SCAN": 1.1, "HISS": 1.12, "r²SCAN": 0.98}, "phonon_energy_meV": {"HSE06": 53, "DD-r²SCAN": 66, "HISS": 67, "r²SCAN": 51}, "Huang_Rhys_factor": {"HSE06": 16.0, "DD-r²SCAN": 14.0, "HISS": 14.0, "r²SCAN": 15.0}}, {"charge": -1, "net_spin_μB": 1, "structure_in_HSE06": "One C lies on a 4-fold site of O, with 3 Al at 1.89 to 1.96 Å and 1 La at 2.32 Å. Those two atoms are 2.32 Å apart.", "relaxation_energy_eV": {"HSE06": 1.1, "DD-r²SCAN": 1.15, "HISS": 1.16, "r²SCAN": 1.04}, "phonon_energy_meV": {"HSE06": 56, "DD-r²SCAN": 68, "HISS": 69, "r²SCAN": 53}, "Huang_Rhys_factor": {"HSE06": 16.0, "DD-r²SCAN": 15.0, "HISS": 15.0, "r²SCAN": 16.0}}], "electron_capture": {"reaction": "C_O–La_Al(0) + e⁻ → C_O–La_Al(-1)", "centre": "neutral", "energy_released_eV": {"HSE06": 4.29, "DD-r²SCAN": 5.4, "HISS": 5.02, "r²SCAN": 4.14}, "barrier_on_the_curves_eV": {"DD-r²SCAN": "over 2.5", "HISS": "over 2.5"}, "Marcus's_barrier_eV": {"HSE06": 2.43, "DD-r²SCAN": "over 2.5", "HISS": "over 2.5", "r²SCAN": 2.45}, "emitted_light_eV": {"HSE06": 3.19, "DD-r²SCAN": 4.25, "HISS": 3.86, "r²SCAN": 3.11}, "its_width_at_0_K_eV": {"HSE06": 0.68, "DD-r²SCAN": 0.73, "HISS": 0.73, "r²SCAN": 0.66}, "absorbed_light_that_frees_the_carrier_eV": {"HSE06": 5.33, "DD-r²SCAN": 6.5, "HISS": 6.14, "r²SCAN": 5.12}, "doubts_on_the_cross_section": "In HSE06 the capture releases over three times its relaxation energy, where one vibration gives far too little, and other routes usually take over.", "direct_multiphonon_cross_section_at_300_K_cm²": {"HSE06": "under 1e-24", "DD-r²SCAN": "under 1e-24", "HISS": "under 1e-24", "r²SCAN": "under 1e-24"}, "in_HSE06": {"coupling_eV_per_u½Å": 0.0066, "coupling_taken_at": "C_O–La_Al(-1)", "Sommerfeld_factor_at_300_K": 1.0}}, "hole_capture": {"reaction": "C_O–La_Al(-1) + h⁺ → C_O–La_Al(0)", "centre": "attractive", "energy_released_eV": {"HSE06": 3.82, "DD-r²SCAN": 4.75, "HISS": 4.42, "r²SCAN": 3.01}, "barrier_on_the_curves_eV": {"DD-r²SCAN": "over 2.5", "HISS": "over 2.5"}, "Marcus's_barrier_eV": {"HSE06": 1.77, "DD-r²SCAN": "over 2.5", "HISS": 2.37, "r²SCAN": 0.99}, "emitted_light_eV": {"HSE06": 2.78, "DD-r²SCAN": 3.65, "HISS": 3.31, "r²SCAN": 2.03}, "its_width_at_0_K_eV": {"HSE06": 0.65, "DD-r²SCAN": 0.7, "HISS": 0.7, "r²SCAN": 0.62}, "absorbed_light_that_frees_the_carrier_eV": {"HSE06": 4.92, "DD-r²SCAN": 5.9, "HISS": 5.58, "r²SCAN": 4.04}, "doubts_on_the_cross_section": "In HSE06 the capture releases over three times its relaxation energy, where one vibration gives far too little, and other routes usually take over. An attractive centre often captures much faster through its hydrogen-like states.", "direct_multiphonon_cross_section_at_300_K_cm²": {"HSE06": "under 1e-24", "DD-r²SCAN": "under 1e-24", "HISS": "under 1e-24", "r²SCAN": 6.7e-21}, "in_HSE06": {"coupling_eV_per_u½Å": 0.034, "coupling_taken_at": "C_O–La_Al(0)", "Sommerfeld_factor_at_300_K": 15.0}}, "agreement_between_methods": {"the_level_lies": {"in the gap's lower half": "HSE06, DD-r²SCAN, HISS and r²SCAN"}, "the_lower_barrier_on_the_curves_is": {"the electron's": "HSE06", "neither, within 0.05 eV or both too high": "DD-r²SCAN and HISS", "the hole's": "r²SCAN"}, "the_electron's_capture_is": {"inverted": "HSE06, DD-r²SCAN, HISS and r²SCAN"}, "the_hole's_capture_is": {"inverted": "HSE06, DD-r²SCAN, HISS and r²SCAN"}, "range_of_λ_among_the_hybrids_as_percent_of_its_mean": 6}, "atoms_in_HSE06": {"orbital_that_takes_the_carrier": "By Löwdin's projections at x = 0.5 and one k-point, which can make like atoms differ, it has 66% on C1 (mostly p) and 14% on La1 (mostly d), and 0% on the half of the atoms that is furthest from the defect.", "bonds_and_near_distances_that_change_most_Å_from_0_to_-1": ["Al4–O5 2.023 → 1.943", "Al2–C1 1.980 → 1.908", "Al3–C1 2.027 → 1.958", "Al1–O7 1.893 → 1.960", "Al2–O8 1.892 → 1.959", "O6–La1 3.061 → 2.997"], "columns": "atom | place at x = 0, in Å from the defect's middle | move to x = 1, in Å | moments at x = 0 and 1, in μB | Bader charges likewise", "nearest_atoms": ["C1 | -0.35 -0.69 0.90 | 0.01 0.06 -0.07 | 0.00 0.57 | -1.61 -2.16", "Al1 | -2.17 -0.61 1.58 | 0.08 -0.01 -0.02 | 0.00 0.04 | 2.55 2.54", "Al2 | 0.41 -2.19 -0.14 | -0.02 0.06 0.06 | 0.00 0.04 | 2.55 2.54", "Al3 | 0.32 0.82 2.08 | -0.02 -0.03 -0.06 | 0.00 0.03 | 2.56 2.55", "O1 | 1.30 -1.14 -1.51 | 0.03 -0.01 -0.01 | 0.00 0.00 | -1.64 -1.65", "O2 | 1.44 2.45 -1.46 | 0.03 0.04 0.01 | 0.00 0.01 | -1.61 -1.65", "O3 | -1.74 0.86 -1.45 | -0.03 0.01 -0.01 | 0.00 0.01 | -1.64 -1.65", "O4 | 1.94 0.88 0.87 | 0.02 0.01 -0.01 | 0.00 0.00 | -1.66 -1.68", "O5 | -1.28 -1.86 2.86 | -0.06 -0.04 0.10 | 0.00 0.04 | -1.66 -1.72", "O6 | -0.57 -0.60 -3.52 | 0.00 0.00 0.01 | 0.00 0.00 | -1.72 -1.72", "Al4 | -2.03 -0.58 4.23 | -0.01 -0.02 -0.01 | 0.00 0.00 | 2.59 2.59", "O7 | -3.52 -0.60 2.90 | 0.00 -0.01 0.00 | 0.00 0.00 | -1.73 -1.73", "O8 | 1.07 -3.42 -1.41 | -0.02 0.00 0.01 | 0.00 0.00 | -1.72 -1.72"]}, "curves_in_HSE06": {"columns": "x | Q in u½Å | the cell's energy in eV above its own minimum, of C_O–La_Al(0) | of C_O–La_Al(-1). Brackets mark a point that the curve leaves out, as one charge's electrons are changing their state there or before it, and a dash one that wasn't obtained.", "points": ["-1.47 | -2.03 | 1.398 | 4.335", "-0.96 | -1.33 | 0.599 | 2.729", "-0.46 | -0.64 | 0.140 | 1.518", "0.00 | 0.00 | 0.000 | 0.706", "0.25 | 0.34 | 0.040 | 0.397", "0.50 | 0.69 | 0.162 | 0.176", "0.75 | 1.03 | 0.363 | 0.044", "1.00 | 1.38 | 0.645 | 0.000", "1.45 | 1.99 | 1.344 | 0.139", "1.93 | 2.66 | 2.369 | 0.598", "2.42 | 3.34 | 3.701 | 1.398", "2.94 | 4.05 | 5.396 | 2.597"]}, "repeats": {"HSE06_in_80_sites_at_one_k_point": {"level_above_valence_band_eV": 3.88, "distance_u½Å": 1.31, "relaxation_energies_eV": [1.05, 1.08], "barriers_eV": {"electron": 2.12, "hole": 2.13}, "sum_of_that_cell's_own_two_relaxation_energies_at_those_structures_eV": {"HSE06 in our DFT code": 1.077, "HSE06 in VASP 6.6.1, at 600 eV": 1.078}}}, "host_crystal": {"primitive_cell_Å": ["-4.7596 0.0000 0.0000", "2.3798 -4.1219 0.0000", "-2.3798 1.3740 4.3321"], "supercell_matrix": [[-2, -3, -1], [0, 2, -1], [3, 0, -1]], "nearest_image_Å": 12.7, "means_over_directions_in_r²SCAN": {"optical_permittivity": 3.1, "static_permittivity": 10.1, "mean_longitudinal_optical_phonon_meV": 108}, "masses_of_one_band_and_valley_in_HSE06": {"electron": {"density_of_states": 0.38, "harmonic_mean": 0.38}, "hole": {"density_of_states": 2.1, "harmonic_mean": 0.9}}}, "notes_on_the_results": {"notes_with_values_in_HSE06_unless_they_name_another_method": ["This C_O–La_Al(0) lies 0.63 eV above the lowest that was found at that charge, and so is metastable. The level between the two charges' lowest states is at 4.45 eV from the valence band's edge.", "At its own structure C_O–La_Al(0) has a lower electronic state than the one whose values are given: by 0.07 eV in HSE06 (net spin 0 μB), 0.24 eV in DD-r²SCAN (net spin 0 μB), 0.14 eV in HISS (net spin 0 μB) and 0.14 eV in r²SCAN (net spin 0 μB).", "At the other charge's structure C_O–La_Al(0) has a lower electronic state than the one whose values are given: by 0.10 eV in HSE06 (net spin 0 μB), 0.26 eV in DD-r²SCAN (net spin 0 μB), 0.15 eV in HISS (net spin 0 μB) and 0.17 eV in r²SCAN (net spin 0 μB)."]}, "run_times": ["HSE06 relaxation and search for lower electronic states in our DFT code, 4 runs (190 atoms): 26 to 157 s each on one H100.", "HSE06 in our DFT code: both charges' relaxations, the points of both curves, and the searches for lower electronic states, 2 runs (80 to 190 atoms): 145 to 372 s each on one H100.", "HSE06 relaxation of the perfect supercell, and band edges in the primitive cell, in our DFT code, 2 runs (80 to 190 atoms): 9 to 22 s each on one H200.", "HSE06 electron–phonon couplings with the band edges in our DFT code (190 atoms): 110 s on one H100.", "DD-r²SCAN in our DFT code: both charges' relaxations, the points of both curves, and the searches for lower electronic states (190 atoms): 502 s on one H100.", "DD-r²SCAN relaxation of the perfect supercell, and band edges in the primitive cell, in our DFT code (190 atoms): 14 s on one H200.", "HISS in our DFT code: both charges' relaxations, the points of both curves, and the searches for lower electronic states (190 atoms): 376 s on one H100.", "HISS relaxation of the perfect supercell, and band edges in the primitive cell, in our DFT code (190 atoms): 28 s on one H200.", "r²SCAN in our DFT code: both charges' relaxations, the points of both curves, and the searches for lower electronic states (190 atoms): 1,351 s on 32 vCPUs (Intel Xeon 6975P-C).", "r²SCAN relaxation of the perfect supercell, and band edges in the primitive cell, in our DFT code (190 atoms): 12 s on 32 vCPUs (AMD EPYC)."]}